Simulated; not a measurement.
{"material": "amorphous Be₂Y₂O₅ on monolayer WSe₂", "family": "amorphous insulators on monolayer channels", "design": {"channel": "WSe2", "host": "Be", "guest": "Y", "share": 0.5, "nitrogen": 0}, "what": "one cell of amorphous Be₂Y₂O₅", "formula": "Be26Y26O65", "method": "Quenched from the melt with the learned potential PET-MAD, which also gave the vibrations, and relaxed with its cell in r²SCAN (our DFT code). The gap with vibrations is from one snapshot, so its difference from the gap at rest is noisy. A gap is at Γ. It passes over one filled level for every 20 anions, and up to as many empty ones that are spread over fewer than ten atoms. The optical permittivity is from r²SCAN in VASP.", "check_against_measurements": {"summary": "This method failed its check, against 20 barriers for holes by photoemission on MoS₂ and WS₂ of one or more layers. A change of insulator was 1.31 eV off (root mean square), where 0.5 was allowed and predicting no change gives 1.28. The values were 1.0 eV off, and the worst, one each of TiO₂ and ZnO, 2.5 eV. Three changes of channel on silica were 0.95 eV off, against 0.57. Six conduction edges by internal photoemission were from 0.4 eV too low to 1.4 eV too high. These figures are from before hydrogen was tethered to the anions in the melt. The channel's gap, which the barrier for electrons subtracts, is unchecked, as are the density, the permittivity and the bonds.", "properties": {}}, "caveats": ["By our own rule, a cell is partly crystallised if its cations' strongest Bragg peak is over half a perfect crystal's. Glassy ones have 0.15 to 0.4 of it, and some lie between.", "The hybrid's gaps of these glasses can miss those of real films by about 2 eV either way. Silica's is 9.9 eV against a measured 8.9 (Afanas'ev and Stesmans, 2000)."], "quench_ps": 14.4, "partly_crystallised": false, "density_g_cm3": 4.367, "optical_permittivity_zz": 3.501, "gap_ev": {"r2scan": 4.794, "hse06": 5.845, "dielectric_dependent_pbe0": 6.916, "dielectric_dependent_pbe0_with_vibrations": 6.698}, "cations": {"Be": {"anions_around": 3.538, "median_bond_angstrom": 1.593}, "Y": {"anions_around": 7.0, "median_bond_angstrom": 2.316}}, "largest_force_left_ev_angstrom": 0.024, "structure_from_learned_potential": {"lattice_angstrom": [[11.087, 0.0, 0.0], [0.0, 11.087, 0.0], [0.0, 0.0, 11.087]], "sites_fractional": [["O", 0.4895, 0.2757, 0.5879], ["Be", 0.4868, 0.7674, 0.8547], ["Y", 0.6221, 0.7162, 0.3891], ["O", 0.8597, 0.9416, 0.9317], ["Be", 0.0145, 0.0109, 0.6975], ["O", 0.6939, 0.0476, 0.3022], ["Y", 0.8306, 0.1245, 0.1721], ["Y", 0.9505, 0.2581, 0.7294], ["Y", 0.6599, 0.0044, 0.9222], ["Y", 0.4163, 0.5243, 0.8982], ["O", 0.2775, 0.3612, 0.9328], ["Be", 0.6321, 0.4288, 0.2855], ["O", 0.9988, 0.8764, 0.7475], ["Y", 0.5046, 0.9239, 0.6327], ["O", 0.1214, 0.368, 0.7536], ["O", 0.9926, 0.3913, 0.3733], ["Be", 0.4447, 0.4045, 0.6202], ["Be", 0.5722, 0.6315, 0.6421], ["O", 0.0923, 0.7984, 0.0052], ["Y", 0.1731, 0.4528, 0.583], ["O", 0.3141, 0.3027, 0.1734], ["O", 0.6847, 0.8918, 0.542], ["O", 0.4741, 0.0865, 0.2325], ["O", 0.7777, 0.7564, 0.2697], ["O", 0.9087, 0.1908, 0.3546], ["Y", 0.2515, 0.6831, 0.0886], ["O", 0.3418, 0.4175, 0.7142], ["O", 0.7635, 0.4112, 0.3723], ["Y", 0.0019, 0.5125, 0.2123], ["O", 0.0075, 0.1675, 0.0777], ["O", 0.9903, 0.6249, 0.8314], ["Y", 0.2565, 0.1754, 0.5478], ["O", 0.7006, 0.1816, 0.0365], ["O", 0.2934, 0.8017, 0.6499], ["O", 0.4046, 0.0401, 0.5012], ["O", 0.7094, 0.7521, 0.9754], ["Y", 0.0628, 0.9987, 0.9851], ["Be", 0.8755, 0.8747, 0.8082], ["Y", 0.0887, 0.4682, 0.912], ["O", 0.4935, 0.7305, 0.5638], ["Y", 0.6912, 0.3758, 0.573], ["Y", 0.3595, 0.4622, 0.317], ["Be", 0.5809, 0.9827, 0.2353], ["Be", 0.8843, 0.5917, 0.9131], ["O", 0.584, 0.9159, 0.0982], ["Be", 0.2523, 0.3651, 0.0676], ["Be", 0.2559, 0.3247, 0.7939], ["Y", 0.8187, 0.0261, 0.4664], ["O", 0.1079, 0.3833, 0.0971], ["O", 0.8829, 0.439, 0.5862], ["O", 0.1866, 0.5759, 0.2566], ["O", 0.769, 0.5565, 0.848], ["Be", 0.1096, 0.9828, 0.4495], ["O", 0.0848, 0.6323, 0.6025], ["O", 0.0662, 0.2557, 0.555], ["Be", 0.697, 0.684, 0.8486], ["Be", 0.8657, 0.3279, 0.3076], ["O", 0.9411, 0.9564, 0.1674], ["O", 0.3973, 0.5283, 0.1079], ["O", 0.7433, 0.2755, 0.7418], ["O", 0.5569, 0.6977, 0.1589], ["Be", 0.5363, 0.5569, 0.1636], ["Be", 0.3579, 0.701, 0.5647], ["O", 0.2909, 0.1839, 0.7531], ["Be", 0.7321, 0.1453, 0.6726], ["Be", 0.9846, 0.8891, 0.2774], ["O", 0.517, 0.8708, 0.3192], ["O", 0.7079, 0.1779, 0.5291], ["O", 0.7115, 0.6595, 0.5767], ["O", 0.5438, 0.5449, 0.3219], ["Y", 0.153, 0.763, 0.8073], ["O", 0.4772, 0.1162, 0.957], ["Y", 0.7353, 0.3845, 0.972], ["O", 0.2254, 0.0392, 0.1214], ["Be", 0.2225, 0.8914, 0.5745], ["Be", 0.4792, 0.8043, 0.2007], ["O", 0.5593, 0.6634, 0.7925], ["Y", 0.3755, 0.9529, 0.9982], ["Y", 0.1294, 0.6905, 0.4171], ["O", 0.064, 0.1062, 0.8027], ["O", 0.5085, 0.8994, 0.8304], ["Be", 0.6217, 0.7807, 0.0735], ["O", 0.2984, 0.6011, 0.4863], ["Be", 0.9725, 0.3012, 0.0561], ["Be", 0.888, 0.4718, 0.4439], ["O", 0.9849, 0.9294, 0.4092], ["Be", 0.7243, 0.7905, 0.6247], ["O", 0.9239, 0.6072, 0.4092], ["Be", 0.2027, 0.0826, 0.797], ["O", 0.539, 0.3189, 0.3059], ["O", 0.346, 0.8299, 0.1711], ["O", 0.8794, 0.0762, 0.6571], ["O", 0.2309, 0.9633, 0.8637], ["Y", 0.8865, 0.7847, 0.0782], ["O", 0.5413, 0.3664, 0.9159], ["O", 0.2784, 0.3463, 0.4519], ["Y", 0.4966, 0.2223, 0.7904], ["O", 0.0072, 0.7493, 0.2549], ["O", 0.9204, 0.5817, 0.0469], ["O", 0.9297, 0.341, 0.9247], ["O", 0.2115, 0.8657, 0.4363], ["Y", 0.5472, 0.1627, 0.4142], ["O", 0.8771, 0.3393, 0.1637], ["O", 0.3946, 0.7435, 0.9506], ["Be", 0.9973, 0.2652, 0.4392], ["O", 0.5433, 0.4977, 0.6148], ["O", 0.1765, 0.0911, 0.3774], ["Be", 0.8887, 0.7095, 0.3254], ["O", 0.6327, 0.4472, 0.1364], ["Y", 0.8961, 0.6205, 0.66], ["O", 0.1366, 0.0011, 0.5974], ["Y", 0.3299, 0.9709, 0.3082], ["O", 0.6234, 0.0737, 0.7334], ["Y", 0.5066, 0.2527, 0.1094], ["Y", 0.1524, 0.192, 0.2113], ["O", 0.2274, 0.6011, 0.9042], ["O", 0.7778, 0.7877, 0.753]]}, "structure_after_r2scan": {"lattice_angstrom": [[11.185, 0.192, -0.063], [0.192, 11.404, -0.228], [-0.063, -0.228, 10.697]], "sites_fractional": [["O", 0.4765, 0.2794, 0.5803], ["Be", 0.4794, 0.7631, 0.8438], ["Y", 0.6219, 0.7116, 0.3811], ["O", 0.86, 0.938, 0.9422], ["Be", 0.9804, 0.0198, 0.728], ["O", 0.7034, 0.0468, 0.3], ["Y", 0.8415, 0.1214, 0.1695], ["Y", 0.9489, 0.2635, 0.7305], ["Y", 0.6601, 0.9994, 0.923], ["Y", 0.4006, 0.5153, 0.8905], ["O", 0.2672, 0.3693, 0.9229], ["Be", 0.6259, 0.4265, 0.2859], ["O", 0.0051, 0.8899, 0.7579], ["Y", 0.5237, 0.9269, 0.6198], ["O", 0.1022, 0.3853, 0.7497], ["O", 0.9827, 0.392, 0.3852], ["Be", 0.4339, 0.4067, 0.6193], ["Be", 0.5698, 0.6282, 0.645], ["O", 0.1143, 0.8149, 0.0159], ["Y", 0.1495, 0.4459, 0.5665], ["O", 0.3214, 0.3087, 0.1582], ["O", 0.6944, 0.8779, 0.5251], ["O", 0.4851, 0.0828, 0.2269], ["O", 0.775, 0.7594, 0.239], ["O", 0.8985, 0.1964, 0.3598], ["Y", 0.2599, 0.6904, 0.0931], ["O", 0.3194, 0.415, 0.6974], ["O", 0.7516, 0.4077, 0.3759], ["Y", 0.0064, 0.5078, 0.228], ["O", 0.0181, 0.1705, 0.0881], ["O", 0.9669, 0.6594, 0.862], ["Y", 0.2706, 0.1861, 0.5389], ["O", 0.7024, 0.1744, 0.0331], ["O", 0.2695, 0.78, 0.6337], ["O", 0.4212, 0.0459, 0.4978], ["O", 0.7484, 0.7159, 0.9875], ["Y", 0.0784, 0.0098, 0.9854], ["Be", 0.8822, 0.8678, 0.8135], ["Y", 0.0663, 0.4841, 0.9211], ["O", 0.4889, 0.7277, 0.5685], ["Y", 0.6846, 0.3764, 0.5829], ["Y", 0.357, 0.4649, 0.3109], ["Be", 0.5946, 0.9784, 0.2333], ["Be", 0.8544, 0.6137, 0.9456], ["O", 0.6069, 0.8986, 0.0991], ["Be", 0.2421, 0.3594, 0.0573], ["Be", 0.2367, 0.3301, 0.7847], ["Y", 0.8198, 0.0289, 0.4699], ["O", 0.1058, 0.3792, 0.1002], ["O", 0.8699, 0.4405, 0.5919], ["O", 0.1834, 0.5874, 0.2595], ["O", 0.7704, 0.5381, 0.8534], ["Be", 0.1285, 0.9964, 0.4567], ["O", 0.0671, 0.6241, 0.6041], ["O", 0.0668, 0.2492, 0.5542], ["Be", 0.6817, 0.6466, 0.8769], ["Be", 0.8567, 0.3282, 0.3081], ["O", 0.9596, 0.9611, 0.1784], ["O", 0.4005, 0.5412, 0.1036], ["O", 0.7399, 0.278, 0.7536], ["O", 0.5714, 0.6904, 0.1544], ["Be", 0.5376, 0.5565, 0.1612], ["Be", 0.3578, 0.6884, 0.5636], ["O", 0.2762, 0.1898, 0.7476], ["Be", 0.7283, 0.1501, 0.6819], ["Be", 0.996, 0.9002, 0.2962], ["O", 0.5293, 0.8714, 0.3155], ["O", 0.7065, 0.1819, 0.5346], ["O", 0.7023, 0.6521, 0.5815], ["O", 0.5395, 0.5449, 0.3224], ["Y", 0.1596, 0.7642, 0.8113], ["O", 0.479, 0.1074, 0.9519], ["Y", 0.7344, 0.3657, 0.9653], ["O", 0.2395, 0.0476, 0.1168], ["Be", 0.2385, 0.893, 0.571], ["Be", 0.5067, 0.8135, 0.1747], ["O", 0.5597, 0.6532, 0.8085], ["Y", 0.3735, 0.9523, 0.9813], ["Y", 0.1359, 0.7029, 0.436], ["O", 0.0567, 0.1115, 0.8016], ["O", 0.5162, 0.8883, 0.8214], ["Be", 0.6834, 0.7577, 0.1155], ["O", 0.2973, 0.588, 0.486], ["Be", 0.9772, 0.2999, 0.0616], ["Be", 0.8675, 0.4755, 0.445], ["O", 0.9986, 0.9528, 0.43], ["Be", 0.7297, 0.7834, 0.6163], ["O", 0.8933, 0.6038, 0.3938], ["Be", 0.1911, 0.0709, 0.7561], ["O", 0.5348, 0.3211, 0.3062], ["O", 0.369, 0.8353, 0.1503], ["O", 0.8643, 0.0785, 0.6722], ["O", 0.2304, 0.9674, 0.8482], ["Y", 0.9267, 0.7913, 0.0735], ["O", 0.5275, 0.3564, 0.9111], ["O", 0.2523, 0.3395, 0.4148], ["Y", 0.4779, 0.2135, 0.787], ["O", 0.003, 0.7621, 0.28], ["O", 0.9307, 0.5806, 0.0666], ["O", 0.9319, 0.3358, 0.9272], ["O", 0.2214, 0.872, 0.4258], ["Y", 0.5527, 0.1659, 0.4085], ["O", 0.8732, 0.3363, 0.1634], ["O", 0.3636, 0.7488, 0.9115], ["Be", 0.9891, 0.2661, 0.4418], ["O", 0.531, 0.4966, 0.6271], ["O", 0.1897, 0.0909, 0.3749], ["Be", 0.8798, 0.7113, 0.3139], ["O", 0.6281, 0.4405, 0.1327], ["Y", 0.8847, 0.6169, 0.6802], ["O", 0.1819, 0.0137, 0.6057], ["Y", 0.3433, 0.9699, 0.3], ["O", 0.6201, 0.0747, 0.7303], ["Y", 0.5098, 0.2486, 0.1048], ["Y", 0.1709, 0.2036, 0.2195], ["O", 0.2124, 0.5977, 0.9145], ["O", 0.7907, 0.7973, 0.7395]]}, "run_times": ["r²SCAN and HSE06 on the channel in our DFT code, 2 runs (3 to 12 atoms): 24 to 45 s each on 16 vCPUs (AMD EPYC, Intel Xeon).", "melt, quench and vibrations of the glass with PET-MAD, 6 runs (117 atoms): 1,626 to 2,444 s each on 4 vCPUs (AMD EPYC).", "r²SCAN relaxation of the glass in our DFT code, 6 runs (117 atoms): 111 to 686 s each on 16 vCPUs (AMD EPYC, Intel Xeon).", "levels of the glass in our DFT code, once with HSE06 and twice with dielectric-dependent PBE0, 6 runs (117 atoms): 167 to 436 s each on 16 vCPUs (AMD EPYC, Intel Xeon).", "melt and quench of the film with PET-MAD, 16 runs (147 atoms): 973 to 2,232 s each on 4 vCPUs (AMD EPYC, Intel Xeon).", "relaxation of the sheet on the film with PET-MAD and D3, 16 runs (183 atoms): 476 to 751 s each on 4 vCPUs (AMD EPYC).", "r²SCAN+rVV10 relaxation of the stack in our DFT code, 16 runs (183 atoms): 81 to 248 s each on 16 vCPUs (AMD EPYC, Intel Xeon)."]}